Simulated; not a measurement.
{"formula": "Pb2Fe(CN)6", "space_group": "P-3", "property": "electric field gradients and quadrupole couplings", "method": {"name": "r²SCAN+rVV10", "program": "dft", "known_error": "In our tests on 74 crystals, 83 quadrupole couplings of various elements lay typically 10% from the measured ones, and within 25% four times in five, though small ones can be far off."}, "notes": ["The gradients are for atoms at rest. Vzz is the tensor's principal value of largest size. A coupling is the size of eQVzz/h, for the isotope's tabulated quadrupole moment Q (Stone, IAEA, INDC(NDS)-0833, 2021).", "Spin–orbit coupling is left out, which can move the gradients at and beside Pb. In our tests it moved some heavy elements' by next to nothing, and Bi's in Bi₂Se₃ by over half.", "We haven't compared a gradient at Pb with measurement, so the known error doesn't cover it.", "The remaining notes are on the crystal's structure and ground state.", "The gap in r²SCAN+rVV10 is typically 20 to 30% too narrow, by our tests.", "With spin–orbit coupling a gap in r²SCAN+rVV10 is usually too narrow, so it needn't be nearer the real one than the gap without."], "values": {"sites": {"Pb": {"Vzz_1e21_V_per_m2": -18.4, "asymmetry": 0.0}, "Fe": {"Vzz_1e21_V_per_m2": -0.89, "asymmetry": 0.0}, "C": {"Vzz_1e21_V_per_m2": -6.42, "asymmetry": 0.1}, "N": {"Vzz_1e21_V_per_m2": -4.84, "asymmetry": 0.17, "Vzz_axis": "towards a neighbouring C", "isotope": "14N", "quadrupole_coupling_size_MHz": 2.39, "highest_NQR_line_MHz": 1.9}}}, "structure": {"cell": {"a": 7.121, "c": 5.27}, "sites": [["Pb", "2d", "1/3", "2/3", 0.3899], ["Fe", "1a", 0, 0, 0], ["C", "6g", 0.06, 0.2423, 0.8037], ["N", "6g", 0.0912, 0.3983, 0.6937]], "relaxed_in": "r²SCAN+rVV10", "starting_structure": "a calculated one from the Materials Project"}, "ground_state": {"method": "r²SCAN+rVV10", "program": "dft", "energy_above_hull_meV_per_atom": 207, "magnetic_order": "none"}, "notes_on_the_results": {"notes": ["By Löwdin's projections, N's p orbital along the axis of Vzz holds 1.41 electrons, and the two across it 1.25 each on average. These counts move charge from anions to cations, so they compare only between sites with like neighbours, and to about 0.03 electron. In our tests an imbalance of under 0.2 electron followed the gradient poorly."]}, "run_times": {"this_property": ["r²SCAN+rVV10 single point with electric field gradients (15 atoms, 162 k-points): 7 s on 16 vCPUs (AMD EPYC).", "r²SCAN+rVV10 single point (15 atoms, 162 k-points): 10 s on 16 vCPUs (AMD EPYC).", "Together these used 4.5 vCPU-minutes."]}}